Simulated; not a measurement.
{"formula": "La3Pd7P4", "space_group": "C2/m", "property": "optical response and colour of a metal", "method": {"name": "r²SCAN", "program": "dft", "known_error": "In our tests on 21 metals, its reflectance near 633 nm missed the measured one by 4 percentage points in the median, but by 19 to 28 in copper, TiN and AuAl₂, and in an earlier test by 38 in VN."}, "notes": ["The spectrum is that of independent particles, without local fields or spin–orbit coupling. The free electrons' damping isn't calculated, but taken as 0.1 eV. The transitions between bands are smeared by 0.1 eV, and their lifetimes, which would smooth peaks and dips, are left out.", "A reflectance is a flat surface's at normal incidence, and the colour is that of its mirror reflection in daylight. They and ε are means over polarisations. The film is free-standing and has that mean ε, and the sunlight is AM1.5G. The sphere is far smaller than the wavelength, and a value for a range is a mean over photon energy.", "r²SCAN misplaces the f levels of La, so the transitions from or to them are unreliable.", "The lowest plasmon is taken as the first energy at which ε₁ rises through zero with an ε₂ under 2, or under 5 if that zero is sharp. The strongest peak of energy loss can lie far higher. Over 8 eV ε₁ often grazes zero, so the plasmon can be many eV wide, and another zero could have counted. Its energy hasn't been tested against measurement."], "caution": "The crystal's structure or ground state is in some doubt; see the notes after the results.", "values": {"unscreened_plasma_energy_of_free_electrons_eV": 2.49, "least_unscreened_plasma_energy_over_polarisations_eV": 1.88, "polarisation_of_plasmon_and_onset": "in the direction in which the crystal conducts best", "lowest_plasmon_eV": 14.04, "interband_onset_eV": null, "reflectance_percent": {"450 nm": 45, "550 nm": 46, "633 nm": 47, "650 nm": 47}, "permittivity_at_633_nm": {"ε1": 7.0, "ε2": 18}, "interband_ε2": {"0.5 eV": 35, "0.75 eV": 24, "1 eV": 24, "1.25 eV": 18, "1.5 eV": 16, "2 eV": 17, "3 eV": 13, "5 eV": 8.2}, "colour_CIELAB": {"L*": 73, "a*": 1, "b*": 1, "C*": 2}, "sunlight_absorbed_by_an_opaque_piece_percent": 52, "daylight_through_a_10_nm_film_percent": 28, "width_of_hyperbolic_range_eV": 0.0, "absorption_of_a_small_sphere_in_water_um2_per_um3": {"400 to 700 nm": 14, "700 to 1350 nm": 5.7}, "mean_interband_ε2_from_800_to_2500_nm": 22}, "structure": {"cell": {"a": 15.814, "b": 4.135, "c": 9.276, "beta": 120.84}, "sites": [["La", "2a", 0, 0, 0], ["La", "4i", 0.3136, 0, 0.3604], ["Pd", "2c", 0, 0, 0.5], ["Pd", "4i", 0.1108, 0, 0.3496], ["Pd", "4i", 0.2934, 0, 0.9453], ["Pd", "4i", 0.5228, 0, 0.7437], ["P", "4i", 0.1167, 0, 0.8091], ["P", "4i", 0.3482, 0, 0.7349]], "relaxed_in": "r²SCAN", "starting_structure": "a calculated one from the Alexandria database"}, "ground_state": {"method": "r²SCAN", "program": "dft", "energy_above_hull_meV_per_atom": 60, "magnetic_order": "none"}, "notes_on_the_results": {"notes": ["The free electrons' plasma energy is 2.49 eV (3.2 along b, 2.2 at 10° from a and 1.9 nearly perpendicular to the ab plane). The plasmon is given for light polarised in the direction in which the crystal conducts best. That polarisation's ε₁ first rises through zero at 0.68 eV, but with an ε₂ of 27 that is too damped to count as a plasmon. The lowest zero that is sharp, or has little loss, is the plasmon at 14.04 eV.", "For light polarised in the direction in which the crystal conducts best, the ε₂ of the transitions between bands is already over 1 at 0.3 eV, the lowest energy that is looked at, so no onset is given. A clear window, in which it stays under 1 just above the plasmon, is looked for only where the plasmon lies under 5 eV.", "At 633 nm, depending on the polarisation, the reflectance runs from 43 to 50%, a contrast of 7 points.", "The absorption of a small sphere of it in water has no strong, clear peak between 0.5 and 5 eV, but rises to 52 μm² per μm³ by 5 eV. The sphere's plasmon needs ε₁ near −3.5 and a small ε₂.", "From 4.83 eV to 6.00 eV, ε₁ is negative for one polarisation and positive for another, and that is the widest of several such stretches. But to count as hyperbolic it has to be larger in size than ε₂ in both, and no such range is 0.05 eV wide. Within that stretch it comes nearest at 5.14 eV, where ε is −0.78 + 7.7i nearly perpendicular to the bc plane and 0.84 + 8.1i along b.", "The remaining notes are on the crystal's structure and ground state.", "The crystal's relaxation moved far from the starting structure."]}, "run_times": {"this_property": ["r²SCAN single point with independent-particle optics (14 atoms, 240 k-points, 238 bands, k·p interpolation between the k-points): 55 s on 16 vCPUs (AMD EPYC)."]}}